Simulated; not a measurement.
{"formula": "MgHf5Pd6", "space_group": "Immm", "property": "orbital make-up of the electronic states", "method": {"name": "r²SCAN, with Löwdin's projections of the states", "program": "our DFT code", "known_error": "In our tests on 61 crystals, our DFT code and VASP agreed within 0.05 eV on a centre and 1 point on a share nine times in ten, but another choice of orbitals often changes a share by 10 to 60% of itself, and typically moves a centre by 0.1 eV, or by 0.3 for an early metal's d and 0.7 for a metal's p."}, "notes": ["Our DFT code projects the states on free atoms' orbitals, made orthogonal by Löwdin's method, and our own script averages over energy, so counts and shares are approximate.", "A shell's centre is the mean energy of the middle 80% of its filled states, over all its element's atoms, and its marks are the means around their 10% and 90% points. Its count includes its share of the bonds, so a formally empty shell has one too.", "Energies are from the Fermi level, and states are counted down to −12 eV, or −17 for Hf 5d. A shell may have gaps between its marks, so its centre is a mean and needn't be a level. Weight in a distant band can pull a mark far out, and the centre too.", "Densities of states are of both spins, and are converged to about 5%, except beside narrow peaks and in dips. Those at the Fermi level are averaged over about 0.1 eV, so beside a steep edge they take in its tail.", "The rest of the states lies in shells that aren't named, such as most elements' outer s, or in no orbital, as between the atoms. Most metals' empty p shells aren't projected on, so their neighbours' counts and shares take in part of that weight.", "These states are calculated without spin–orbit coupling, which would split Hf 5d."], "structure": {"cell": {"a": 4.646, "b": 6.626, "c": 14.093}, "sites": [["Mg", "2a", 0, 0, 0], ["Hf", "2d", 0.5, 0, 0.5], ["Hf", "4i", 0, 0, 0.3331], ["Hf", "4j", 0.5, 0, 0.1579], ["Pd", "4h", 0, 0.2308, 0.5], ["Pd", "8l", 0, 0.263, 0.1794]], "relaxed_in": "r²SCAN", "starting_structure": "a calculated one from the Alexandria database"}, "values": {"filled_shells": {"Hf 5d": {"electrons_per_atom": 2.9, "centre_eV": -2.87, "lower_mark_eV": -5.3, "upper_mark_eV": -0.4}, "Pd 4d": {"electrons_per_atom": 9.2, "centre_eV": -4.03, "lower_mark_eV": -5.2, "upper_mark_eV": -2.6}}, "states_at_the_fermi_level_per_eV_per_atom": 0.7, "mean_states_per_eV_per_atom_in_ranges_from_the_fermi_level": {"−1.5 to 0 eV": 0.57, "−0.3 to 0 eV": 0.59, "0 to 0.3 eV": 0.75, "0 to 1.5 eV": 0.85}, "shares_at_the_fermi_level_percent": {"Hf 5d": 63, "Pd 4d": 17, "the rest": 20}, "states_at_the_fermi_level_per_eV_per_atom_of_its_element": {"Hf 5d": 1.05, "Pd 4d": 0.23}}, "ground_state": {"method": "r²SCAN", "program": "our DFT code", "energy_above_hull_meV_per_atom": 59, "magnetic_order": "none"}, "notes_on_the_results": {"notes": ["Within 1.5 eV of the Fermi level the density of states, per eV and atom and averaged over about 0.1 eV, is highest (1.15) at +0.55 eV. Within 1.5 eV of the Fermi level it is lowest (0.44) at the lower end of that range."]}, "run_times": {"this_property": ["Our DFT code, r²SCAN single point with density of states (12 atoms, 8×8×8 k-mesh, 15×15×15 k-mesh for the density of states): 62 s on 16 vCPUs (AMD EPYC)."]}}